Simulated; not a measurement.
{"formula": "TbMoO4Br", "space_group": "P-1", "property": "refractive index and optical absorption", "method": {"name": "r²SCAN by independent particles, moved to HSE06's gap, without excitons, local fields, phonons or spin–orbit coupling", "program": "our DFT code"}, "notes": ["The 4f electrons of Tb are held in the core, so every transition from or to them is missing, and the real crystal can absorb light below these onsets.", "The onsets share the error of HSE06's gap. In our tests on 25 oxides of early transition metals to which it gave 2 to 4 eV, HSE06 missed the measured gap, mostly an edge of absorption, by 0.4 eV on average, and was usually too wide.", "Coordinates of k are in the reciprocal axes of the conventional cell.", "The remaining notes are on the crystal's structure and ground state.", "Tb is calculated as trivalent, with its 4f electrons held in the core, so their moment and levels are left out. Its PAW file is pslibrary's, regenerated with an added f projector that was set by agreement with VASP.", "Tb's filled 4f level can really lie above the anions' bands, and narrow the gap greatly.", "The gap in r²SCAN is usually too narrow, unless a real 4f level lies inside it."], "caution": "The crystal's structure or ground state is in some doubt; see the notes after the results.", "values": {"refractive_index_at_long_wavelengths": 2.02, "electronic_permittivity": 4.09, "refractive_index_at_589_nm": 2.08, "refractive_index_at_589_nm_by_polarisation": {"at 5° from b": 1.99, "at 13° from a": 2.11, "nearly perpendicular to the ab plane": 2.14}, "birefringence_at_long_wavelengths": 0.144, "birefringence_at_589_nm": 0.159, "abbe_number": 24, "onset_of_direct_absorption_at_1_per_μm_eV": 3.92, "onset_above_band_gap_eV": 1.1, "onset_of_direct_absorption_at_10_per_μm_eV": 4.4, "direct_absorption_at_589_nm_per_μm": 0, "efficiency_of_an_ideal_solar_cell_0.5_μm_thick_by_direct_absorption_percent": 0.6}, "structure": {"cell": {"a": 6.869, "b": 7.22, "c": 10.972, "alpha": 105.12, "beta": 107.48, "gamma": 93.13}, "sites": [["Tb", "2i", 0.1099, 0.3469, 0.233], ["Tb", "2i", 0.1464, 0.1217, 0.7322], ["Mo", "2i", 0.2317, 0.8131, 0.1335], ["Mo", "2i", 0.2743, 0.5932, 0.6285], ["O", "2i", 0.1037, 0.017, 0.1804], ["O", "2i", 0.1234, 0.649, 0.2012], ["O", "2i", 0.1571, 0.7934, 0.7015], ["O", "2i", 0.1677, 0.7287, 0.96], ["O", "2i", 0.1716, 0.5082, 0.4533], ["O", "2i", 0.2153, 0.4157, 0.7009], ["O", "2i", 0.4591, 0.3504, 0.328], ["O", "2i", 0.501, 0.132, 0.7938], ["Br", "2i", 0.2419, 0.0102, 0.4825], ["Br", "2i", 0.3103, 0.2865, 0.021]], "relaxed_in": "r²SCAN", "starting_structure": "a calculated one from the Materials Project"}, "ground_state": {"method": "r²SCAN", "program": "our DFT code", "energy_above_hull_meV_per_atom": 0, "magnetic_order_without_4f_moments": "none"}, "notes_on_the_results": {"notes": ["Every transition is moved up by 0.75 eV, which makes the least direct gap 3.14 eV, as in HSE06. The band gap in HSE06 is 2.82 eV, and without phonons nothing is absorbed between the two.", "The transition across r²SCAN's least direct gap, at the zone-boundary point k = (0, 0.5, −0.5), is weak: its Kane energy 2|p|²/m is 0.02 eV, as a mean over polarisations. The first transition at that point whose mean Kane energy is 1 eV or more lies 2.43 eV higher.", "Direct absorption that is under 1 per μm, but can still matter in a thick piece, begins at the least direct gap of 3.14 eV.", "Some polarisation reaches 1 per μm at 3.86 eV, and at 4.02 eV all of them do, a spread of 0.15 eV. The first polarisation lies at 33° from b and the last at 59° from c, 73° apart.", "Up to 10 eV, the mean ε₂, smoothed, has peaks of 1.5 at 4.7 eV, 5.3 at 6.0 eV, 5.9 at 8.1 eV and 5.9 at 9.0 eV.", "Sunlight (AM1.5G) offers 3.0 mA/cm² above the band gap of 2.82 eV, of which a film 500 nm thick on a mirror, with no reflection at its front, absorbs 0.3 by direct transitions. With only the radiative loss of a perfect absorber with that gap, a film's efficiency would be 0.6%. With so indirect a gap a real film also absorbs with a phonon's help, as silicon does, and could be far more efficient.", "The remaining notes are on the crystal's structure and ground state.", "Learned potentials relaxed some other structures of this formula and put them higher, and DFT didn't calculate them, so one may still be lower."], "on_the_method": {"known_error": "We have no test with 4f electrons held in the core, and in our tests on 54 other crystals with direct gaps over 1.2 eV, it missed the refractive index measured below the gap by 3% on average."}}, "run_times": {"this_property": ["Our DFT code, HSE06 single point with band energies (28 atoms, 20 k-points, bands at 6 k-points): 4.8 min on 32 vCPUs (AMD EPYC).", "Our DFT code, r²SCAN single point with independent-particle optics, 2 runs (28 atoms, 48 k-points): 26 s (1 k-point for the optics, 83 empty bands) and 10 min (139 empty bands) on 16 vCPUs (AMD EPYC).", "Together these used 5.4 vCPU-hours."]}}